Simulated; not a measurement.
{"series": "Responses to fields and strains: Wurtzites with 6 Ge on cation sites and 2 cation vacancies, in a cell of 48 formula units, stress-free", "what_changes": "the host", "about": "These values are gathered from the members' own records, and the series may have further members that aren't given here. A pair of members is compared in the methods that have both. The methods disagree on it if two put it in opposite orders, each by more than any stated margin, and it's otherwise too close to tell if one is within that margin. Signs are counted likewise. A percentage is null where the mean size is within the margin. Agreement between methods doesn't show that they're right.", "quantities": [{"quantity": "the wurtzite phase's static permittivity along c", "methods_and_checks": [{"for": ["AlN", "Al0.75Sc0.25N", "Al0.67Sc0.33N"], "about": "DFT, for one domain at 0 K, from structures that the learned potential PET-MAD proposed. Each functional has its own relaxations. Against measurements, the static permittivity of stress-free cells in r²SCAN+rVV10 had errors of −35 to +15% (9 values) in AlN and its alloys."}, {"for": ["GaN"], "about": "DFT, for one domain at 0 K, from structures that the learned potential PET-MAD proposed. Each functional has its own relaxations. Against measurements, the static permittivity of stress-free cells in r²SCAN+rVV10 had errors of +0 to +1% (2 values) in GaN."}], "members": [{"member": "AlN", "r²SCAN+rVV10": 9.67, "r²SCAN": 9.68, "PBEsol": 10.42, "LDA": 10.16, "HSE06": 9.65}, {"member": "GaN", "r²SCAN+rVV10": 10.78, "r²SCAN": 10.85, "PBEsol": 11.49, "LDA": 11.02, "HSE06": 10.49}, {"member": "Al0.75Sc0.25N", "r²SCAN+rVV10": 14.73, "r²SCAN": 15.03, "PBEsol": 15.27, "LDA": 14.66, "HSE06": 14.68}, {"member": "Al0.67Sc0.33N", "r²SCAN+rVV10": 13.16, "r²SCAN": 13.12, "PBEsol": 14.11, "LDA": 13.91, "HSE06": 12.81}], "agreement": {"margin": 0.05, "all methods": {"on_each_member's_sign": {"agree": 4, "disagree": 0}, "on_each_pair's_order": {"agree": 6, "disagree": 0}}, "r²SCAN against r²SCAN+rVV10": {"on_each_member's_sign": {"agree": 4, "disagree": 0}, "on_each_pair's_order": {"agree": 6, "disagree": 0}, "mean_difference": 0.085, "mean_absolute_difference_as_percent_of_the_mean_size": 0.9, "mean_absolute_difference_in_changes_between_members_as_percent_of_their_mean_size": 6.2}, "PBEsol against r²SCAN+rVV10": {"on_each_member's_sign": {"agree": 4, "disagree": 0}, "on_each_pair's_order": {"agree": 6, "disagree": 0}, "mean_difference": 0.737, "mean_absolute_difference_as_percent_of_the_mean_size": 6.1, "mean_absolute_difference_in_changes_between_members_as_percent_of_their_mean_size": 7.2}, "LDA against r²SCAN+rVV10": {"on_each_member's_sign": {"agree": 4, "disagree": 0}, "on_each_pair's_order": {"agree": 6, "disagree": 0}, "mean_difference": 0.353, "mean_absolute_difference_as_percent_of_the_mean_size": 3.2, "mean_absolute_difference_in_changes_between_members_as_percent_of_their_mean_size": 15.4}, "HSE06 against r²SCAN+rVV10": {"on_each_member's_sign": {"agree": 4, "disagree": 0}, "on_each_pair's_order": {"agree": 6, "disagree": 0}, "mean_difference": -0.177, "mean_absolute_difference_as_percent_of_the_mean_size": 1.5, "mean_absolute_difference_in_changes_between_members_as_percent_of_their_mean_size": 7.0}}}, {"quantity": "the wurtzite phase's e33, in C/m²", "methods_and_checks": [{"for": ["AlN", "Al0.75Sc0.25N", "Al0.67Sc0.33N"], "about": "DFT, for one domain at 0 K, from structures that the learned potential PET-MAD proposed. Each functional has its own relaxations. Against measurements, the constants e of stress-free cells in r²SCAN+rVV10 had errors of −13 to +24% (14 values) in AlN and its alloys."}, {"for": ["GaN"], "about": "DFT, for one domain at 0 K, from structures that the learned potential PET-MAD proposed. Each functional has its own relaxations. This quantity wasn't checked against measurements in GaN."}], "members": [{"member": "AlN", "r²SCAN+rVV10": 1.46, "r²SCAN": 1.41, "PBEsol": 1.54, "LDA": 1.61, "HSE06": 1.48}, {"member": "GaN", "r²SCAN+rVV10": 0.81, "r²SCAN": 0.74, "PBEsol": 0.78, "LDA": 0.85, "HSE06": 0.79}, {"member": "Al0.75Sc0.25N", "r²SCAN+rVV10": 2.14, "r²SCAN": 2.15, "PBEsol": 2.31, "LDA": 2.34, "HSE06": 2.23}, {"member": "Al0.67Sc0.33N", "r²SCAN+rVV10": 2.28, "r²SCAN": 2.2, "PBEsol": 2.41, "LDA": 2.53, "HSE06": 2.27}], "agreement": {"margin": 0.015, "all methods": {"on_each_member's_sign": {"agree": 4, "disagree": 0}, "on_each_pair's_order": {"agree": 6, "disagree": 0}}, "r²SCAN against r²SCAN+rVV10": {"on_each_member's_sign": {"agree": 4, "disagree": 0}, "on_each_pair's_order": {"agree": 6, "disagree": 0}, "mean_difference": -0.0475, "mean_absolute_difference_as_percent_of_the_mean_size": 3.1, "mean_absolute_difference_in_changes_between_members_as_percent_of_their_mean_size": 5.7}, "PBEsol against r²SCAN+rVV10": {"on_each_member's_sign": {"agree": 4, "disagree": 0}, "on_each_pair's_order": {"agree": 6, "disagree": 0}, "mean_difference": 0.0875, "mean_absolute_difference_as_percent_of_the_mean_size": 6.1, "mean_absolute_difference_in_changes_between_members_as_percent_of_their_mean_size": 12.8}, "LDA against r²SCAN+rVV10": {"on_each_member's_sign": {"agree": 4, "disagree": 0}, "on_each_pair's_order": {"agree": 6, "disagree": 0}, "mean_difference": 0.16, "mean_absolute_difference_as_percent_of_the_mean_size": 9.6, "mean_absolute_difference_in_changes_between_members_as_percent_of_their_mean_size": 13.4}, "HSE06 against r²SCAN+rVV10": {"on_each_member's_sign": {"agree": 4, "disagree": 0}, "on_each_pair's_order": {"agree": 6, "disagree": 0}, "mean_difference": 0.02, "mean_absolute_difference_as_percent_of_the_mean_size": 2.1, "mean_absolute_difference_in_changes_between_members_as_percent_of_their_mean_size": 7.1}}}, {"quantity": "the wurtzite phase's d33 with its plane clamped, in pm/V", "methods_and_checks": [{"for": ["AlN", "Al0.75Sc0.25N", "Al0.67Sc0.33N"], "about": "DFT, for one domain at 0 K, from structures that the learned potential PET-MAD proposed. Each functional has its own relaxations. Against measurements, the constants d of stress-free cells in r²SCAN+rVV10 had errors of −22 to +28% (9 values) in AlN and its alloys."}, {"for": ["GaN"], "about": "DFT, for one domain at 0 K, from structures that the learned potential PET-MAD proposed. Each functional has its own relaxations. This quantity wasn't checked against measurements in GaN."}], "members": [{"member": "AlN", "r²SCAN+rVV10": 4.1, "r²SCAN": 3.96, "PBEsol": 4.73, "LDA": 4.72, "HSE06": 4.21}, {"member": "GaN", "r²SCAN+rVV10": 2.18, "r²SCAN": 2.03, "PBEsol": 2.23, "LDA": 2.27, "HSE06": 2.13}, {"member": "Al0.75Sc0.25N", "r²SCAN+rVV10": 8.86, "r²SCAN": 8.91, "PBEsol": 10.77, "LDA": 10.45, "HSE06": 9.36}, {"member": "Al0.67Sc0.33N", "r²SCAN+rVV10": 10.88, "r²SCAN": 10.45, "PBEsol": 13.01, "LDA": 13.23, "HSE06": 10.9}], "agreement": {"margin": 0.05, "all methods": {"on_each_member's_sign": {"agree": 4, "disagree": 0}, "on_each_pair's_order": {"agree": 6, "disagree": 0}}, "r²SCAN against r²SCAN+rVV10": {"on_each_member's_sign": {"agree": 4, "disagree": 0}, "on_each_pair's_order": {"agree": 6, "disagree": 0}, "mean_difference": -0.168, "mean_absolute_difference_as_percent_of_the_mean_size": 3.0, "mean_absolute_difference_in_changes_between_members_as_percent_of_their_mean_size": 4.7}, "PBEsol against r²SCAN+rVV10": {"on_each_member's_sign": {"agree": 4, "disagree": 0}, "on_each_pair's_order": {"agree": 6, "disagree": 0}, "mean_difference": 1.18, "mean_absolute_difference_as_percent_of_the_mean_size": 18.1, "mean_absolute_difference_in_changes_between_members_as_percent_of_their_mean_size": 24.4}, "LDA against r²SCAN+rVV10": {"on_each_member's_sign": {"agree": 4, "disagree": 0}, "on_each_pair's_order": {"agree": 6, "disagree": 0}, "mean_difference": 1.16, "mean_absolute_difference_as_percent_of_the_mean_size": 17.9, "mean_absolute_difference_in_changes_between_members_as_percent_of_their_mean_size": 25.1}, "HSE06 against r²SCAN+rVV10": {"on_each_member's_sign": {"agree": 4, "disagree": 0}, "on_each_pair's_order": {"agree": 6, "disagree": 0}, "mean_difference": 0.145, "mean_absolute_difference_as_percent_of_the_mean_size": 2.6, "mean_absolute_difference_in_changes_between_members_as_percent_of_their_mean_size": 5.6}}}, {"quantity": "the wurtzite phase's thickness coupling kt², in %", "methods_and_checks": [{"for": ["AlN", "Al0.75Sc0.25N", "Al0.67Sc0.33N"], "about": "DFT, for one domain at 0 K, from structures that the learned potential PET-MAD proposed. Each functional has its own relaxations. Against measurements, the coupling of stress-free cells in r²SCAN+rVV10 had errors of −4 to +94% (7 values) in AlN and its alloys."}, {"for": ["GaN"], "about": "DFT, for one domain at 0 K, from structures that the learned potential PET-MAD proposed. Each functional has its own relaxations. This quantity wasn't checked against measurements in GaN."}], "members": [{"member": "AlN", "r²SCAN+rVV10": 6.5, "r²SCAN": 6.1, "PBEsol": 7.3, "LDA": 7.8, "HSE06": 6.8}, {"member": "GaN", "r²SCAN+rVV10": 1.8, "r²SCAN": 1.5, "PBEsol": 1.7, "LDA": 1.9, "HSE06": 1.8}, {"member": "Al0.75Sc0.25N", "r²SCAN+rVV10": 12.7, "r²SCAN": 12.6, "PBEsol": 15.5, "LDA": 15.8, "HSE06": 13.9}, {"member": "Al0.67Sc0.33N", "r²SCAN+rVV10": 17.5, "r²SCAN": 16.5, "PBEsol": 20.1, "LDA": 21.4, "HSE06": 17.9}], "agreement": {"margin": 0.15, "all methods": {"on_each_member's_sign": {"agree": 4, "disagree": 0}, "on_each_pair's_order": {"agree": 6, "disagree": 0}}, "r²SCAN against r²SCAN+rVV10": {"on_each_member's_sign": {"agree": 4, "disagree": 0}, "on_each_pair's_order": {"agree": 6, "disagree": 0}, "mean_difference": -0.45, "mean_absolute_difference_as_percent_of_the_mean_size": 4.7, "mean_absolute_difference_in_changes_between_members_as_percent_of_their_mean_size": 5.3}, "PBEsol against r²SCAN+rVV10": {"on_each_member's_sign": {"agree": 4, "disagree": 0}, "on_each_pair's_order": {"agree": 6, "disagree": 0}, "mean_difference": 1.53, "mean_absolute_difference_as_percent_of_the_mean_size": 16.4, "mean_absolute_difference_in_changes_between_members_as_percent_of_their_mean_size": 19.7}, "LDA against r²SCAN+rVV10": {"on_each_member's_sign": {"agree": 4, "disagree": 0}, "on_each_pair's_order": {"agree": 6, "disagree": 0}, "mean_difference": 2.1, "mean_absolute_difference_as_percent_of_the_mean_size": 21.8, "mean_absolute_difference_in_changes_between_members_as_percent_of_their_mean_size": 24.8}, "HSE06 against r²SCAN+rVV10": {"on_each_member's_sign": {"agree": 4, "disagree": 0}, "on_each_pair's_order": {"agree": 6, "disagree": 0}, "mean_difference": 0.475, "mean_absolute_difference_as_percent_of_the_mean_size": 4.9, "mean_absolute_difference_in_changes_between_members_as_percent_of_their_mean_size": 6.9}}}, {"quantity": "the wurtzite phase's C33, in GPa", "methods_and_checks": [{"for": ["AlN", "Al0.75Sc0.25N", "Al0.67Sc0.33N"], "about": "DFT, for one domain at 0 K, from structures that the learned potential PET-MAD proposed. Each functional has its own relaxations. Against measurements, the stiffness of stress-free cells in r²SCAN+rVV10 had errors of −16 to +14% (19 values) in AlN and its alloys."}, {"for": ["GaN"], "about": "DFT, for one domain at 0 K, from structures that the learned potential PET-MAD proposed. Each functional has its own relaxations. Against measurements, the stiffness of stress-free cells in r²SCAN+rVV10 had errors of −2 to +5% (5 values) in GaN."}], "members": [{"member": "AlN", "r²SCAN+rVV10": 356.0, "r²SCAN": 355.0, "PBEsol": 325.0, "LDA": 341.0, "HSE06": 352.0}, {"member": "GaN", "r²SCAN+rVV10": 371.0, "r²SCAN": 367.0, "PBEsol": 349.0, "LDA": 373.0, "HSE06": 369.0}, {"member": "Al0.75Sc0.25N", "r²SCAN+rVV10": 242.0, "r²SCAN": 241.0, "PBEsol": 215.0, "LDA": 224.0, "HSE06": 239.0}, {"member": "Al0.67Sc0.33N", "r²SCAN+rVV10": 209.0, "r²SCAN": 210.0, "PBEsol": 186.0, "LDA": 191.0, "HSE06": 208.0}], "agreement": {"margin": 1.5, "all methods": {"on_each_member's_sign": {"agree": 4, "disagree": 0}, "on_each_pair's_order": {"agree": 6, "disagree": 0}}, "r²SCAN against r²SCAN+rVV10": {"on_each_member's_sign": {"agree": 4, "disagree": 0}, "on_each_pair's_order": {"agree": 6, "disagree": 0}, "mean_difference": -1.25, "mean_absolute_difference_as_percent_of_the_mean_size": 0.6, "mean_absolute_difference_in_changes_between_members_as_percent_of_their_mean_size": 2.5}, "PBEsol against r²SCAN+rVV10": {"on_each_member's_sign": {"agree": 4, "disagree": 0}, "on_each_pair's_order": {"agree": 6, "disagree": 0}, "mean_difference": -25.8, "mean_absolute_difference_as_percent_of_the_mean_size": 8.7, "mean_absolute_difference_in_changes_between_members_as_percent_of_their_mean_size": 5.2}, "LDA against r²SCAN+rVV10": {"on_each_member's_sign": {"agree": 4, "disagree": 0}, "on_each_pair's_order": {"agree": 6, "disagree": 0}, "mean_difference": -12.2, "mean_absolute_difference_as_percent_of_the_mean_size": 4.5, "mean_absolute_difference_in_changes_between_members_as_percent_of_their_mean_size": 10.5}, "HSE06 against r²SCAN+rVV10": {"on_each_member's_sign": {"agree": 4, "disagree": 0}, "on_each_pair's_order": {"agree": 6, "disagree": 0}, "mean_difference": -2.5, "mean_absolute_difference_as_percent_of_the_mean_size": 0.8, "mean_absolute_difference_in_changes_between_members_as_percent_of_their_mean_size": 1.7}}}]}